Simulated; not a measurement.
{"formula": "CdSe", "space_group": "P6_3mc", "property": "point defect", "of": {"defect": "Ag on Cd's site"}, "method": {"name": "HSE06 supercell at one k-point, with the atoms relaxed from where r²SCAN+rVV10 left them after a search in PBEsol, and corrected for its size, with r²SCAN+rVV10's changes of energy in a larger supercell of 96 atoms", "program": "VASP 6.6.1, with our DFT code for the band gap and the permittivities, and pydefect 0.10.1 for the correction", "known_error": "Only two deep acceptors' levels were checked, which were 0.06 and 0.13 eV deeper than measured; it binds localised holes less deeply than our study in r²SCAN, by up to 2 eV in the widest gaps; those tests had no larger supercell and no relaxation in the hybrid."}, "notes": ["Charges from +3 to −3 were calculated, in a supercell of 48 atoms whose images lie 11.1 Å apart. There, at one mean-value k-point, away from Γ, VASP relaxed 26 defect structures with PBEsol, and then, with r²SCAN+rVV10, the best at each charge that the defect held. A relaxation stops, often at its first step in the second functional, once it is predicted to gain under 4 meV more in the first or 8 meV in the second, and that gain is counted. One that runs out of steps may have up to 50 meV left. The size correction (after Kumagai and Oba) uses a static permittivity of 9.4 to 9.9 by axis.", "Where Ag has a partly filled d or f shell, its levels are less sure, since its starting structures and spins are r²SCAN's, and a hybrid too can misplace such a shell.", "Only the nearest neighbours are listed, so longer bonds may be left out."], "caution": "The crystal's structure or ground state is in some doubt; see the notes after the results.", "structure": {"cell": {"a": 4.317, "c": 7.042}, "sites": [["Cd", "2b", "1/3", "2/3", 0], ["Se", "2b", "1/3", "2/3", 0.3757]], "relaxed_in": "r²SCAN+rVV10", "starting_structure": "a measured one from the Crystallography Open Database"}, "values": {"host_band_gap_eV": 1.58, "stable_charges": [0, -1], "further_charges_may_be_stable": true, "transition_levels": [{"charges": "0/-1", "above_valence_band_eV": 0.42, "below_conduction_band_eV": 1.16}], "capture_of_a_carrier": {"charge_before": 0, "captures": "electron", "zero_phonon_line_eV": 1.16, "relaxation_energy_eV": 0.15, "mean_phonon_energy_meV": null, "huang_rhys_factor": null, "classical_barrier_to_nonradiative_capture_eV": null, "emission_peak_if_radiative_eV": 1.01, "emission_width_at_300_K_eV": 0.21}}, "ground_state": {"method": "r²SCAN+rVV10", "program": "our DFT code", "energy_above_hull_meV_per_atom": 0, "magnetic_order": "none"}, "notes_on_the_results": {"notes": ["VASP then relaxed the perfect cell and six of the defect's structures in HSE06, on the same lattice but without dispersion forces. The perfect cell's atoms hardly moved. The valence-band top is the perfect cell's highest level, moved by r²SCAN's step from its k-point to the true top, and the gap of 1.6 eV is HSE06's by our DFT code.", "With r²SCAN+rVV10, VASP also relaxed the states that are stable or nearly so in a larger supercell, of 96 atoms whose images lie 14.1 Å apart, and corrected them likewise. That changed their energies by −0.02 eV at 0 and 0.00 eV at −1. HSE06 wasn't run in that cell, and its energies at those charges are given the same changes.", "As the Fermi level rises through the gap, the defect's charge goes from 0 to −1. (0/−1) lies 0.42 eV above the valence-band top and 1.16 eV below the conduction-band bottom. No positive state was found to be stable in the gap (but no starting structure put a second hole into the first one's distortion).", "Counting from the valence-band top, the study from r²SCAN+rVV10's energies, in the same gap, has (0/−1) at 0.65 eV. That study's energy at a charge of 0 isn't plain r²SCAN's, whose self-interaction tends to spread a carrier. The trapped hole's energy is taken from its orbital, as calculated in the same structure without that carrier.", "At a charge of −1, it has 4 Se at 2.64 Å, where Cd had 4 Se at 2.64 Å. At a charge of 0, with one unpaired electron and 56% of the atoms' spin on two Se and one Ag, it has 4 Se at 2.61 Å, where Cd had 4 Se at 2.64 Å.", "The defect's own relaxation in HSE06 gained 0.02 eV at +1, 0.01 eV at 0 and 0.01 eV at −1. With self-interaction taken out, the study in r²SCAN traps a hole 0.65 eV from the valence-band top, at a charge of 0. Methods can differ by half an eV or more on such a carrier, even on one structure.", "At a charge of 0 the defect can capture an electron from the conduction-band bottom, which frees 1.16 eV. The atoms then move, by 2.3 amu^½ Å in mass-weighted distance, and give 0.15 eV to phonons, so the emission peaks at 1.01 eV. Of that relaxation, 0.08 eV is the correction for the cell's size, mostly for the ions' polarisation beyond it. The motion and its forces are only those within the cell. They relax too little within the cell for the phonons' energy to be told from noise, but by a classical estimate the band is 0.21 eV wide at half its height at 300 K. As it came, that energy is 20 meV, for a Huang–Rhys factor of 7.8, which is only for information. The two states' parabolas cross 1.6 eV up, which is the classical barrier to capture without light. Any error in HSE06's gap passes into these energies. With so little relaxation the barrier can't be told from noise either. In our one test, HSE06 put the emission of C in GaN 0.6 eV too low.", "These further numbers aren't settled. States at a charge of +3 and +2 aren't counted, since a carrier is held only weakly or loosely, and a distortion that wasn't calculated might trap it. If they are counted, then by HSE06's own states, at +3, +2, +1, 0 and −1, the uncounted state at a charge of +3 misses being stable by 1.00 eV, and the uncounted state at a charge of +2 misses being stable by 0.40 eV. The energy of so spread a hole depends on the cell. At its one k-point, the perfect crystal's highest filled level lies 0.17 eV below the valence-band top, and the hole gains up to 0.10 eV by exchange with itself.", "The remaining notes are on the crystal's structure and ground state.", "At its size, the gap in r²SCAN+rVV10 is typically 20 to 40% too narrow, by our tests, and can be under half the real one."]}, "run_times": {"this_property": ["Our DFT code, r²SCAN single point, 2 runs (4 atoms): 6 s (108 k-points) and 7 s (486 k-points) on 4 vCPUs (AMD EPYC).", "Our DFT code, r²SCAN single point with band energies, 3 runs (4 atoms): from 5 s (108 k-points, bands at 3 k-points) to 8 s (108 k-points, bands at 64 k-points) on 4 vCPUs (AMD EPYC), summing to 20 s.", "Our DFT code, HSE06 single point (4 atoms, 196 k-points): 13 s on 16 vCPUs (AMD EPYC).", "Our DFT code, r²SCAN DFPT Γ-point phonons, permittivity and Born charges with their ground state (4 atoms, 245 k-points, 700-point k-mesh for the density and further k-points of its own for the field's response): 83 s on 4 vCPUs (AMD EPYC).", "pydefect, finite-size charge corrections, 40 runs: 2 to 4 s each on 4 vCPUs, summing to 1.8 min.", "Its runs, timed or not, include those on the perfect crystal, and the semilocal search for the defect's structures."]}}